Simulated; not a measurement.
{"formula": "Sc3PtGa2", "space_group": "P4/mmm", "property": "relaxed structure and formation energy", "method": {"name": "r²SCAN", "program": "dft", "known_error": "On alloys and other crystals with few anions or none in our tests, it missed measured formation enthalpies by 0.05 eV per atom and volumes by 1.5% on average. Its competing phases and elements may have used any of our builds. Put on one zero, their energies agreed within 0.13 meV per atom in nine of ten, but about one magnetic run in fifty ended in another state."}, "notes": ["A learned potential took the relaxation's first steps, and DFT finished it. No distortion of lower symmetry was looked for, except any that an order of spins or orbitals brings, so the crystal may be unstable against one.", "The values with spin–orbit coupling rest on a further run, with no atom moved. All the others leave it out.", "The hull is built from a list of measured and predicted phases of these elements, in the same method. Most of those were relaxed by a learned potential and then loosely by DFT, which in a few left the potential's cell as it was.", "In our tests the cohesive energies of 22 transition metals missed by 0.4 eV per atom on average, and a compound carries its elements' errors in proportion.", "The states at the Fermi level are averaged over about 0.1 eV.", "A label such as Sc1 counts that element's sites, in the structure's order.", "The formation energy is relative to hcp Sc (ferromagnetic in r²SCAN, unlike the real metal; the moments lower that metal by about 40 meV per Sc atom), fcc Pt and α-Ga.", "Our list of phases has no other structure of this formula, so none was compared."], "values": {"formation_energy_eV_per_atom": -0.873, "energy_above_hull_meV_per_atom": 46, "cohesive_energy_eV_per_atom": 4.78, "band_gap_eV": 0.0, "states_at_fermi_level_per_eV_per_atom": 0.35, "unenhanced_sommerfeld_coefficient_mJ_per_K2_per_mol_of_atoms": 0.83, "density_g_per_cm3": 7.08, "volume_Å3_per_atom": 18.35, "magnetic_order": "none", "formation_energy_with_spin_orbit_eV_per_atom": -0.866, "band_gap_with_spin_orbit_eV": 0.0, "states_at_fermi_level_with_spin_orbit_per_eV_per_atom": 0.35, "dimensions_of_bonding": 3, "is_polar": false, "nearest_neighbours_Å": {"Sc–Pt": 2.84, "Sc–Ga": 2.89}, "neighbours": {"Sc1": "8 Ga at 2.89 Å and 6 Sc (4 at 3.34 and 2 at 3.35 Å)", "Sc2": "4 Pt at 2.84 Å, 4 Ga at 2.90 Å and 6 Sc (1 at 3.15, 4 at 3.34 and 1 at 3.35 Å)", "Pt": "8 Sc at 2.84 Å, 2 Ga at 3.26 Å and 4 Pt at 3.34 Å", "Ga": "8 Sc (4 at 2.89 and 4 at 2.90 Å), 1 Pt at 3.26 Å and 5 Ga (1 at 3.33 and 4 at 3.34 Å)"}, "lowest_mixture_of_other_formulas": [{"formula": "Sc2PtGa", "space_group": "P2_1/m", "share_of_atoms": 0.667, "formation_energy_eV_per_atom": -1.037, "structure_is_by_analogy": true}, {"formula": "ScGa", "space_group": "Cmcm", "share_of_atoms": 0.333, "formation_energy_eV_per_atom": -0.683, "structure_is_from": "the Materials Project"}], "energy_above_that_mixture_meV_per_atom": 46}, "structure": {"cell": {"a": 3.342, "c": 9.857}, "sites": [["Sc", "1a", 0, 0, 0], ["Sc", "2g", 0, 0, 0.34], ["Pt", "1d", 0.5, 0.5, 0.5], ["Ga", "2h", 0.5, 0.5, 0.1689]], "relaxed_in": "r²SCAN", "before_relaxation": {"source": "a calculated one from the Alexandria database", "space_group": "P4/mmm", "cell": {"a": 3.365, "c": 9.873}, "sites": [["Sc", "1a", 0, 0, 0], ["Sc", "2g", 0, 0, 0.3399], ["Pt", "1d", 0.5, 0.5, 0.5], ["Ga", "2h", 0.5, 0.5, 0.169]]}}, "notes_on_the_results": {"notes": ["No lower state came from starting with parallel or opposed spins."]}, "run_times": {"relaxation_and_ground_state": ["The learned potential PET-MAD, first guess at the structure, which DFT may not use (6 atoms): 19 s on 4 vCPUs (AMD EPYC).", "r²SCAN single point, 10 runs: from 6 s (6 atoms, 288 k-points, light settings) to 22 s (12 atoms, 144 k-points, spin-polarised, light settings) on 4 vCPUs (AMD EPYC), summing to 1.8 min.", "r²SCAN relaxation (6 atoms, 384 k-points, 6 steps): 13 s on 4 vCPUs (AMD EPYC).", "r²SCAN single point with band energies (6 atoms, 392 k-points, bands at 205 k-points): 16 s on 4 vCPUs (AMD EPYC).", "r²SCAN single point with density of states (6 atoms, 144 k-points, 1,152-point k-mesh for the density of states): 10 s on 4 vCPUs (AMD EPYC).", "r²SCAN+SOC single point with density of states (6 atoms, 144 k-points, 1,152-point k-mesh for the density of states): 13 s on 16 vCPUs (AMD EPYC).", "Together these used 15 vCPU-minutes."]}}